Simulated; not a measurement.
{"formula": "TmBi2O4Cl", "space_group": "P4/mmm", "property": "Seebeck coefficient against doping and temperature", "of": {"carriers": "holes"}, "method": {"name": "Boltzmann equation at a constant relaxation time, on HSE06's bands without spin–orbit coupling, as our own script fitted them to its levels and r²SCAN's", "program": "Our DFT code and BoltzTraP2 26.3.1", "known_error": "In our only tests with gaps over 1 eV in r²SCAN, on three oxides and TiCoSb, whose gaps reach 2.2 eV, it fell short of all 14 measured coefficients, typically by a third. Those tests were with spin–orbit coupling. Our checks add no k-points between the lines that a note describes, so a value can occasionally be off by several times what they show, above all where many bands cross near an edge, as in a supercell."}, "notes": ["Each mass is that of one parabolic band with as many holes and the same conductivity or Seebeck coefficient.", "The values without an axis are for grains of all orientations side by side.", "While one sign of carrier conducts, the coefficient depends on how the relaxation time changes with energy, and not on its length. The second set of values has scattering in proportion to the density of states, which in doped crystals missed measurements by more, nearly always falling short, and sometimes had the wrong sign.", "Doping only moves the Fermi level in the static crystal's bands, which is crude at 10²¹ per cm³. Phonon drag and polarons are left out, and whether the crystal can be so doped or so heated isn't calculated.", "The remaining notes are on the crystal's structure and ground state.", "Tm is calculated as trivalent, with its 4f electrons held in the core, so their moment and levels are left out. Its PAW file is pslibrary's, regenerated with an added f projector that was set by agreement with VASP.", "Tm's empty 4f level may really lie below the conduction band, and narrow the gap.", "The gap in r²SCAN is typically 20 to 30% too narrow, by our tests.", "With spin–orbit coupling a gap in r²SCAN is usually too narrow, so it needn't be nearer the real one than the gap without.", "The ground state's values with spin–orbit coupling are our DFT code's without it, plus the changes that VASP finds in r²SCAN, since our DFT code can't add it with our PAW files that hold 4f electrons in the core."], "caution": "Some of these results are doubtful; see the notes after them.", "values": {"net_doping_per_cm3": [1e+18, 1e+19, 1e+20, 1e+21], "seebeck_coefficient_microvolt_per_K": {"300 K": [556, 359, 175, 64], "600 K": [662, 464, 272, 122], "900 K": [730, 532, 336, 163]}, "seebeck_coefficient_with_scattering_by_density_of_states_microvolt_per_K": {"300 K": [505, 309, 128, -6], "600 K": [592, 394, 201, 40], "900 K": [652, 454, 259, 91]}, "seebeck_coefficient_by_axis_microvolt_per_K": {"a": {"300 K": [555, 358, 173, 62], "600 K": [660, 462, 270, 123], "900 K": [731, 533, 338, 167]}, "c": {"300 K": [561, 364, 179, 69], "600 K": [667, 469, 277, 121], "900 K": [727, 529, 333, 153]}}, "conductivity_over_relaxation_time_1e18_per_ohm_m_s": {"300 K": [0.031, 0.31, 3.0, 24], "600 K": [0.027, 0.27, 2.6, 21], "900 K": [0.022, 0.22, 2.2, 19]}, "conductivity_over_relaxation_time_by_axis_1e18_per_ohm_m_s": {"a": {"300 K": [0.033, 0.33, 3.2, 25], "600 K": [0.029, 0.29, 2.8, 22], "900 K": [0.024, 0.24, 2.3, 20]}, "c": {"300 K": [0.026, 0.26, 2.6, 23], "600 K": [0.024, 0.24, 2.3, 20], "900 K": [0.02, 0.2, 1.9, 17]}}, "fermi_level_below_the_valence_band_top_eV": {"300 K": [-0.1, -0.04, 0.03, 0.19], "600 K": [-0.27, -0.15, -0.02, 0.15], "900 K": [-0.46, -0.28, -0.1, 0.12]}, "conductivity_mass_in_electron_masses": {"300 K": [0.91, 0.91, 0.94, 1.2], "600 K": [1.0, 1.0, 1.1, 1.3], "900 K": [1.3, 1.3, 1.3, 1.5]}, "seebeck_mass_in_electron_masses": {"300 K": [1.6, 1.6, 1.7, 2.2], "600 K": [1.8, 1.9, 1.9, 2.3], "900 K": [2.1, 2.1, 2.1, 2.3]}, "highest_power_factor_over_relaxation_time_1e10_W_per_m_K2_s": {"300 K": 9.9, "600 K": 32, "900 K": 50}, "doping_at_that_power_factor_per_cm3": {"300 K": 1e+21, "600 K": 1e+21, "900 K": 1e+21}, "seebeck_coefficient_at_that_power_factor_microvolt_per_K": {"300 K": 64, "600 K": 122, "900 K": 163}, "with_a_coefficient_of_at_least_100_microvolt_per_K": {"highest_power_factor_over_relaxation_time_1e10_W_per_m_K2_s": {"300 K": 9.7}, "doping_at_that_power_factor_per_cm3": {"300 K": 2e+20}, "seebeck_coefficient_at_that_power_factor_microvolt_per_K": {"300 K": 129}}, "gap_of_these_bands_eV": 2.47}, "structure": {"cell": {"a": 3.83, "c": 8.946}, "sites": [["Tm", "1a", 0, 0, 0], ["Bi", "2h", 0.5, 0.5, 0.2756], ["O", "4i", 0, 0.5, 0.1502], ["Cl", "1b", 0, 0, 0.5]], "relaxed_in": "r²SCAN", "starting_structure": "a measured one from the Crystallography Open Database"}, "ground_state": {"method": "r²SCAN", "program": "our DFT code", "energy_above_hull_meV_per_atom": 0, "magnetic_order_without_4f_moments": "none"}, "notes_on_the_results": {"notes": ["The bands are r²SCAN's, corrected by a fit to HSE06's own levels at 60 k-points. Near the edges the fit misses a point that is left out of it by about 2 meV, on average.", "The bands have a gap of 2.47 eV, against a gap of 1.94 eV in r²SCAN. The 4f electrons of Tm are held in the core. That leaves out their moments, which would scatter the carriers, and their levels, which may lie in the gap and trap them.", "Within 0.3 eV of their top, the valence bands have maxima at R (2 valleys) and at a point near k = (0.19, 0, 0) (4 valleys, 0.21 eV lower). Here k is in the reciprocal axes of the conventional cell. Valleys with a barrier of under 15 meV between them count as one. Where two bands cross, the interpolation can make the crossing look like a valley.", "These bands leave out spin–orbit coupling, which our DFT code can't give with the PAW files that we made to hold 4f in the core. It would change the coefficient wherever it splits or moves a band's edge. In VASP's r²SCAN, the bands have a gap of 1.76 eV with it, and a gap of 1.92 eV without.", "The sums count the calculated bands' states within 1.2 eV of the band edges, with BoltzTraP2's limit on the Fermi function's argument (fd._FD_XMAX) set to 60. For the second set, our script finds the mean squared velocity at each energy in bins of 0.005 meV, on up to eight randomly shifted k-meshes.", "BoltzTraP2 interpolated the bands from 444 k-points that symmetry leaves distinct, and misses further points near the edges by about 1 meV. The crystal's lattice planes lie up to 8.9 Å apart, so each k-point near a band edge was put on a line of 12 across the zone, at right angles to those planes. As a check, the sums were repeated with lines of half as many, and with a Fourier series that is smoother from one line to the next, each time with other random shifts. That changes the given tables of Seebeck coefficients and conductivities by 2% or less, with a coefficient's size taken as at least 86 μV/K and at most 500.", "The highest power factor is sought among the dopings of 10¹⁷ to 10²¹ per cm³ that give the coefficient the carriers' own sign, and leave the Fermi level within 0.5 eV of the gap. At 300, 600 and 900 K it is still rising at one of those limits. At 300 K its coefficient is under 100 μV/K in size, so the carriers' own conduction of heat would leave a poor thermoelectric.", "The remaining notes are on the crystal's structure and ground state.", "The ground state's band edges weren't searched for again with spin–orbit coupling, so its gap with that may be too wide."]}, "run_times": {"this_property": ["Our DFT code, r²SCAN single point with band energies, 4 runs (8 atoms, 72 k-points): from 8 s (bands at 12 k-points) to 26 s (bands at 156 k-points) on 4 vCPUs (Intel Xeon), summing to 58 s.", "Gaussian-process model of a hybrid's correction to the bands, 3 runs: 1 to 2 s each on 4 vCPUs (AMD EPYC), summing to 4 s.", "Our DFT code, HSE06 single point with band energies, 2 runs (8 atoms, 75 k-points, light settings): 70 s (bands at 20 k-points) and 1.9 min (bands at 28 k-points) on 16 vCPUs.", "Our DFT code, r²SCAN single point with band energies, 2 runs (8 atoms, 72 k-points, bands at 129 k-points): 33 to 48 s each on 16 vCPUs (Intel Xeon).", "BoltzTraP2, band interpolation and Boltzmann transport, 3 runs (8 atoms, 5 bands): from 15 s (444 irreducible k-points) to 18 s (306 irreducible k-points) on 4 vCPUs (AMD EPYC), summing to 49 s.", "BoltzTraP2, band interpolation and search for valleys (8 atoms, 5 bands, 192 irreducible k-points): 4 s on 4 vCPUs (AMD EPYC).", "Together these used 78 vCPU-minutes."]}}